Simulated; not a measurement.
{"formula": "ZrSiAs", "space_group": "Pnma", "property": "Bader charges", "method": {"name": "r²SCAN, with Bader's analysis of the density", "program": "our DFT code", "known_error": "In our tests on over 100 crystals, our DFT code's and VASP's mean charges of an element differed by 0.01 e in the median, and by about 0.3 e at most, in perchlorates, where our DFT code's match a calculation with all the electrons."}, "notes": ["A Bader charge is not an oxidation state: in a salt it's usually smaller, and in an alloy it also counts how the atoms share the space.", "Our own script averages the atoms' charges, and gives any maximum of the density on a bond between two like atoms of a non-metal or metalloid to those atoms.", "Electrons between the atoms, as in an electride, count as an atom's unless the density has a maximum there."], "caution": "The crystal's structure or ground state is in some doubt; see the notes after the results.", "structure": {"cell": {"a": 6.49, "b": 3.588, "c": 9.357}, "sites": [["Zr", "4c", 0.2211, 0.25, 0.159], ["Si", "4c", 0.1152, 0.25, 0.4586], ["As", "4c", 0.1222, 0.25, 0.8561]], "relaxed_in": "r²SCAN", "starting_structure": "a calculated one from the Alexandria database"}, "values": {"mean_charges_e": {"Zr": 1.6, "Si": -0.45, "As": -1.15}, "mean_basin_volumes_Å3": {"Zr": 13.9, "Si": 17.6, "As": 23.0}}, "ground_state": {"method": "r²SCAN", "program": "our DFT code", "energy_above_hull_meV_per_atom": 91, "magnetic_order": "none"}, "notes_on_the_results": {"notes": ["The remaining notes are on the crystal's structure and ground state.", "Another structure of this formula, one from Alexandria in space group P4/nmm, lies 26 meV per atom below the crystal."]}, "run_times": {"this_property": ["Our DFT code, r²SCAN single point with Bader charges (12 atoms, 400 k-points): 41 s on 4 vCPUs (AMD EPYC)."]}}